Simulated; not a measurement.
{"series": "decomposition of an adsorbed fragment, as the strain changes (reaction: SiH₂Cl* → SiHCl* + H*; crystal: Si; face: (001)-2×1; cover of the other sites: none; other atom's group: Cl; at the two atoms of one dimer (Si–SiH₂Cl and Si–Cl))", "what_changes": "the strain", "about": "These values are gathered from the members' own records, and the series may have further members that aren't given here. A pair of members is compared in the methods that have both. The methods disagree on it if two put it in opposite orders, each by more than any stated margin, and it's otherwise too close to tell if one is within that margin. Signs are counted likewise. A percentage is null where the mean size is within the margin. Agreement between methods doesn't show that they're right.", "quantities": [{"quantity": "the barrier from the lowest earlier minimum on the surface to the saddle, in eV"}, {"quantity": "the largest rise on the whole way from the reactants to the products, any desorption included, in eV"}, {"quantity": "the reaction energy, in eV", "methods_and_checks": ["Plane-wave PAW DFT on slabs in the DFT code, with no zero-point terms. A learned potential proposed the structures, r²SCAN+rVV10 converged them, and any other method is a single point on those. This sort of step missed our check against measurements. Against a barrier that we estimated from the measured lifetime of SiH₃ on Si(001) and an assumed prefactor, with zero-point terms added and the lowest of our mechanisms, r²SCAN+rVV10 was 0.34 eV too low (36% of its size). On the same structures the error was 0.34 eV (37%) in HSE06-D3(BJ), 0.53 eV (56%) in rev-vdW-DF2, 0.40 eV (43%) in RPBE. RPBE has no dispersion term, so can put a state that dispersion binds, as it does a large adsorbed molecule, far too high. The methods' agreement is therefore also counted without it."], "members": [{"member": "strained by −3.0% in its plane", "note": "Its own record lists a doubt.", "r²SCAN+rVV10": -0.95, "HSE06-D3(BJ)": -0.89, "rev-vdW-DF2": -0.8, "RPBE": -0.85}, {"member": "strained by −1.5% in its plane", "note": "Its own record lists a doubt. In one of its states a bare dimer is flat, and the methods disagree on what that costs.", "r²SCAN+rVV10": -0.93, "HSE06-D3(BJ)": -0.86, "rev-vdW-DF2": -0.79, "RPBE": -0.83}, {"member": "none", "note": "Its own record lists a doubt. In one of its states a bare dimer is flat, and the methods disagree on what that costs.", "r²SCAN+rVV10": -0.91, "HSE06-D3(BJ)": -0.83, "rev-vdW-DF2": -0.76, "RPBE": -0.81}, {"member": "strained by +1.5% in its plane", "note": "Its own record lists a doubt. In one of its states a bare dimer is flat, and the methods disagree on what that costs.", "r²SCAN+rVV10": -0.86, "HSE06-D3(BJ)": -0.76, "rev-vdW-DF2": -0.72, "RPBE": -0.8}, {"member": "strained by +3.0% in its plane", "note": "Its own record lists a doubt. In one of its states a bare dimer is flat, and the methods disagree on what that costs. In HSE06-D3(BJ), rev-vdW-DF2 and RPBE another of its products lies lower.", "r²SCAN+rVV10": -0.91, "HSE06-D3(BJ)": -0.68, "rev-vdW-DF2": -0.56, "RPBE": -0.59}], "agreement": {"margin": 0.03, "all methods but RPBE": {"on_each_member's_sign": {"agree": 5, "disagree": 0}, "on_each_pair's_order": {"agree": 5, "disagree": 1, "too_close_to_tell": 4}}, "all methods": {"on_each_member's_sign": {"agree": 5, "disagree": 0}, "on_each_pair's_order": {"agree": 3, "disagree": 1, "too_close_to_tell": 6}}, "HSE06-D3(BJ) against r²SCAN+rVV10": {"on_each_member's_sign": {"agree": 5, "disagree": 0}, "on_each_pair's_order": {"agree": 5, "disagree": 1, "too_close_to_tell": 4}, "mean_difference": 0.108, "mean_absolute_difference_as_percent_of_the_mean_size": 11.8, "mean_absolute_difference_in_changes_between_members_as_percent_of_their_mean_size": 185.0}, "rev-vdW-DF2 against r²SCAN+rVV10": {"on_each_member's_sign": {"agree": 5, "disagree": 0}, "on_each_pair's_order": {"agree": 5, "disagree": 1, "too_close_to_tell": 4}, "mean_difference": 0.186, "mean_absolute_difference_as_percent_of_the_mean_size": 20.4, "mean_absolute_difference_in_changes_between_members_as_percent_of_their_mean_size": 215.0}, "RPBE against r²SCAN+rVV10": {"on_each_member's_sign": {"agree": 5, "disagree": 0}, "on_each_pair's_order": {"agree": 3, "disagree": 1, "too_close_to_tell": 6}, "mean_difference": 0.136, "mean_absolute_difference_as_percent_of_the_mean_size": 14.9, "mean_absolute_difference_in_changes_between_members_as_percent_of_their_mean_size": 260.0}}}]}